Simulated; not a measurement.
{"formula": "YSc2Mg", "space_group": "Immm", "property": "electric field gradients and quadrupole couplings", "method": {"name": "r²SCAN", "program": "dft", "known_error": "In our tests on 74 crystals, none a known magnet or with a U, 83 quadrupole couplings lay typically 10% from the measured ones, but small ones can be far off, and in four salts with nearly degenerate d orbitals Fe's Mössbauer splittings were mostly 1.6 to 3 times too large."}, "notes": ["The gradients are for atoms at rest. Vzz is the tensor's principal value of largest size. A coupling is the size of eQVzz/h, for the isotope's tabulated quadrupole moment Q (Stone, IAEA, INDC(NDS)-0833, 2021).", "The gradients are those of the magnetic state, whose order, uneven filling of the orbitals or slight distortion can give a site a gradient or an asymmetry that the structure's symmetry forbids. Where it makes a site's atoms differ, the largest is given. An NQR line leaves out the hyperfine field of that order, which would split it."], "caution": "Some of these results are doubtful; see the notes after them.", "structure": {"cell": {"a": 3.649, "b": 5.297, "c": 10.891}, "sites": [["Y", "2a", 0, 0, 0], ["Sc", "4j", 0.5, 0, 0.2722], ["Mg", "2c", 0.5, 0.5, 0]], "relaxed_in": "r²SCAN", "starting_structure": "a calculated one from the Alexandria database"}, "values": {"sites": {"Y": {"Vzz_1e21_V_per_m2": -3.64, "asymmetry": 0.72}, "Sc": {"Vzz_1e21_V_per_m2": 1.23, "asymmetry": 0.7, "Vzz_axis": "along b", "isotope": "45Sc", "quadrupole_coupling_size_MHz": 6.54, "highest_NQR_line_MHz": 1.33}, "Mg": {"Vzz_1e21_V_per_m2": -0.28, "asymmetry": 0.42, "isotope": "25Mg", "quadrupole_coupling_size_MHz": 1.35, "highest_NQR_line_MHz": 0.391}}}, "ground_state": {"method": "r²SCAN", "program": "dft", "energy_above_hull_meV_per_atom": 69, "magnetic_order": "antiferromagnetic"}, "notes_on_the_results": {"notes": ["At Y and Mg, a coarser mesh of k-points may change the gradient by up to a quarter, or by 0.04 × 10²¹ V/m² where it is small.", "The remaining notes are on the crystal's structure and ground state.", "Only some starts reach its moments, and DFT often gives such a metal moments that the real one lacks, so this one's may not be real."]}, "run_times": {"this_property": ["r²SCAN single point with electric field gradients, 2 runs (8 atoms, spin-polarised): 43 s (864 k-points) and 2.6 min (13×13×13 k-mesh) on 16 vCPUs."]}}